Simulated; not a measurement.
{"series": "Core levels after adsorption of SiI4 on bare silicides and aluminides", "what_changes": "the compound", "about": "These values are gathered from the members' own records, and the series may have further members that aren't given here. A pair of members is compared in the methods that have both. The methods disagree on it if two put it in opposite orders, each by more than any stated margin, and it's otherwise too close to tell if one is within that margin. Signs are counted likewise. A percentage is null where the mean size is within the margin. Agreement between methods doesn't show that they're right.", "quantities": [{"quantity": "Si 2p3/2 binding energy from the Fermi level, in eV", "methods_and_checks": ["Plane-wave PAW DFT in VASP 6.6.1, as the difference of total energies with and without a core hole, corrected on a surface for the hole's periodic images. Each functional takes the same structure, which r²SCAN+rVV10 in our DFT code relaxed, mostly from a learned potential's proposal. Each element's binding energies are tied to one measured line, so the functionals' agreement on their size shows little, and it's their changes between members that test them. The runs have a frozen core, and on our test molecules r²SCAN's 2p shifts of Al, Si, P and S were on average 6 to 7% larger than all-electron PySCF's, by up to 0.6 eV, and some metals' were off by as large a share or more. A small shift whose initial- and final-state parts nearly cancel can be off by a larger one. A member with unlike atoms of an element gives the sort that its note names. Unless the quantity names an element, that atom can be of another element from one member to the next, as the one that binds comes first. Outside metals each face has its own zero, its vacuum level, so a change of binding energy between faces includes that of their potentials, and spectra wouldn't show it as it stands. Members can differ in their site and coverage, and their own records have the known errors."], "members": [{"member": "bare CoSi₂(111), ending in a Si–Co–Si trilayer", "note": "2p3/2 of Si in SiI4, bonded to 4 I, and to Si of the surface; its sort is unchecked against measurements", "r²SCAN": 100.87, "RPBE": 100.83, "PBEsol": 100.94}, {"member": "bare NiSi(010), in the setting Pnma, whose b is the shortest axis", "note": "2p3/2 of Si in SiI4, bonded to 4 I, and to Si of the surface; its own record has a doubt; its sort is unchecked against measurements", "r²SCAN": 100.77, "RPBE": 100.74, "PBEsol": 100.86}, {"member": "bare NiAl(110)", "note": "2p3/2 of Si in SiI4, bonded to 4 I; its own record has a doubt; its sort is unchecked against measurements", "r²SCAN": 101.28, "RPBE": 101.15, "PBEsol": 101.26}, {"member": "bare RuAl(110)", "note": "2p3/2 of Si in SiI4, bonded to 4 I, and to Al of the surface; its sort is unchecked against measurements", "r²SCAN": 100.39, "RPBE": 100.4, "PBEsol": 100.5}], "agreement": {"margin": 0.1, "all methods": {"on_each_member's_sign": {"agree": 4, "disagree": 0}, "on_each_pair's_order": {"agree": 5, "disagree": 0, "too_close_to_tell": 1}}, "RPBE against r²SCAN": {"on_each_member's_sign": {"agree": 4, "disagree": 0}, "on_each_pair's_order": {"agree": 5, "disagree": 0, "too_close_to_tell": 1}, "mean_difference": -0.0475, "mean_absolute_difference_as_percent_of_the_mean_size": 0.1, "mean_absolute_difference_in_changes_between_members_as_percent_of_their_mean_size": 15.5}, "PBEsol against r²SCAN": {"on_each_member's_sign": {"agree": 4, "disagree": 0}, "on_each_pair's_order": {"agree": 5, "disagree": 0, "too_close_to_tell": 1}, "mean_difference": 0.0625, "mean_absolute_difference_as_percent_of_the_mean_size": 0.1, "mean_absolute_difference_in_changes_between_members_as_percent_of_their_mean_size": 14.8}}}, {"quantity": "shift from free SiI4's Si bonded to 4 I, in eV", "methods_and_checks": ["Plane-wave PAW DFT in VASP 6.6.1, as the difference of total energies with and without a core hole, corrected on a surface for the hole's periodic images. Each functional takes the same structure, which r²SCAN+rVV10 in our DFT code relaxed, mostly from a learned potential's proposal. Each element's binding energies are tied to one measured line, so the functionals' agreement on their size shows little, and it's their changes between members that test them. The runs have a frozen core, and on our test molecules r²SCAN's 2p shifts of Al, Si, P and S were on average 6 to 7% larger than all-electron PySCF's, by up to 0.6 eV, and some metals' were off by as large a share or more. A small shift whose initial- and final-state parts nearly cancel can be off by a larger one. A member with unlike atoms of an element gives the sort that its note names. Unless the quantity names an element, that atom can be of another element from one member to the next, as the one that binds comes first. Outside metals each face has its own zero, its vacuum level, so a change of binding energy between faces includes that of their potentials, and spectra wouldn't show it as it stands. Members can differ in their site and coverage, and their own records have the known errors."], "members": [{"member": "bare CoSi₂(111), ending in a Si–Co–Si trilayer", "note": "2p3/2 of Si in SiI4, bonded to 4 I, and to Si of the surface; counted from free SiI4's Si bonded to 4 I; its sort is unchecked against measurements", "r²SCAN": -2.63, "RPBE": -2.62, "PBEsol": -2.58}, {"member": "bare NiSi(010), in the setting Pnma, whose b is the shortest axis", "note": "2p3/2 of Si in SiI4, bonded to 4 I, and to Si of the surface; counted from free SiI4's Si bonded to 4 I; its own record has a doubt; its sort is unchecked against measurements", "r²SCAN": -3.3, "RPBE": -3.23, "PBEsol": -3.12}, {"member": "bare NiAl(110)", "note": "2p3/2 of Si in SiI4, bonded to 4 I; counted from free SiI4's Si bonded to 4 I; its own record has a doubt; its sort is unchecked against measurements", "r²SCAN": -2.69, "RPBE": -2.74, "PBEsol": -2.64}, {"member": "bare RuAl(110)", "note": "2p3/2 of Si in SiI4, bonded to 4 I, and to Al of the surface; counted from free SiI4's Si bonded to 4 I; its sort is unchecked against measurements", "r²SCAN": -3.65, "RPBE": -3.53, "PBEsol": -3.41}], "agreement": {"margin": 0.1, "all methods": {"on_each_member's_sign": {"agree": 4, "disagree": 0}, "on_each_pair's_order": {"agree": 5, "disagree": 0, "too_close_to_tell": 1}}, "RPBE against r²SCAN": {"on_each_member's_sign": {"agree": 4, "disagree": 0}, "on_each_pair's_order": {"agree": 5, "disagree": 0, "too_close_to_tell": 1}, "mean_difference": 0.0375, "mean_absolute_difference_as_percent_of_the_mean_size": 2.0, "mean_absolute_difference_in_changes_between_members_as_percent_of_their_mean_size": 15.5}, "PBEsol against r²SCAN": {"on_each_member's_sign": {"agree": 4, "disagree": 0}, "on_each_pair's_order": {"agree": 5, "disagree": 0, "too_close_to_tell": 1}, "mean_difference": 0.13, "mean_absolute_difference_as_percent_of_the_mean_size": 4.2, "mean_absolute_difference_in_changes_between_members_as_percent_of_their_mean_size": 19.1}}}, {"quantity": "I 3d5/2 binding energy from the Fermi level, in eV", "methods_and_checks": ["Plane-wave PAW DFT in VASP 6.6.1, as the difference of total energies with and without a core hole, corrected on a surface for the hole's periodic images. Each functional takes the same structure, which r²SCAN+rVV10 in our DFT code relaxed, mostly from a learned potential's proposal. Each element's binding energies are tied to one measured line, so the functionals' agreement on their size shows little, and it's their changes between members that test them. The runs have a frozen core, and on our test molecules r²SCAN's 2p shifts of Al, Si, P and S were on average 6 to 7% larger than all-electron PySCF's, by up to 0.6 eV, and some metals' were off by as large a share or more. A small shift whose initial- and final-state parts nearly cancel can be off by a larger one. A member with unlike atoms of an element gives the sort that its note names. Unless the quantity names an element, that atom can be of another element from one member to the next, as the one that binds comes first. Outside metals each face has its own zero, its vacuum level, so a change of binding energy between faces includes that of their potentials, and spectra wouldn't show it as it stands. Members can differ in their site and coverage, and their own records have the known errors."], "members": [{"member": "bare CoSi₂(111), ending in a Si–Co–Si trilayer", "note": "3d5/2 of I in SiI4, bonded to Si, and to Si and Co of the surface; its sort is unchecked against measurements", "r²SCAN": 619.76, "RPBE": 619.8, "PBEsol": 619.81}, {"member": "bare NiSi(010), in the setting Pnma, whose b is the shortest axis", "note": "3d5/2 of I in SiI4, bonded to Si, and to Ni of the surface; its own record has a doubt; its sort is unchecked against measurements", "r²SCAN": 619.59, "RPBE": 619.64, "PBEsol": 619.65}, {"member": "bare NiAl(110)", "note": "3d5/2 of I in SiI4, bonded to Si, and to Ni of the surface; its sort is unchecked against measurements", "r²SCAN": 620.2, "RPBE": 620.18, "PBEsol": 620.18}, {"member": "bare RuAl(110)", "note": "3d5/2 of I in SiI4, bonded to Si, and to 2 Ru and Al of the surface; its sort is unchecked against measurements", "r²SCAN": 619.85, "RPBE": 619.9, "PBEsol": 619.91}], "agreement": {"margin": 0.1, "all methods": {"on_each_member's_sign": {"agree": 4, "disagree": 0}, "on_each_pair's_order": {"agree": 5, "disagree": 0, "too_close_to_tell": 1}}, "RPBE against r²SCAN": {"on_each_member's_sign": {"agree": 4, "disagree": 0}, "on_each_pair's_order": {"agree": 5, "disagree": 0, "too_close_to_tell": 1}, "mean_difference": 0.03, "mean_absolute_difference_as_percent_of_the_mean_size": 0.0, "mean_absolute_difference_in_changes_between_members_as_percent_of_their_mean_size": 11.5}, "PBEsol against r²SCAN": {"on_each_member's_sign": {"agree": 4, "disagree": 0}, "on_each_pair's_order": {"agree": 5, "disagree": 0, "too_close_to_tell": 1}, "mean_difference": 0.0375, "mean_absolute_difference_as_percent_of_the_mean_size": 0.0, "mean_absolute_difference_in_changes_between_members_as_percent_of_their_mean_size": 13.0}}}, {"quantity": "shift from free SiI4's I bonded to Si, in eV", "methods_and_checks": ["Plane-wave PAW DFT in VASP 6.6.1, as the difference of total energies with and without a core hole, corrected on a surface for the hole's periodic images. Each functional takes the same structure, which r²SCAN+rVV10 in our DFT code relaxed, mostly from a learned potential's proposal. Each element's binding energies are tied to one measured line, so the functionals' agreement on their size shows little, and it's their changes between members that test them. The runs have a frozen core, and on our test molecules r²SCAN's 2p shifts of Al, Si, P and S were on average 6 to 7% larger than all-electron PySCF's, by up to 0.6 eV, and some metals' were off by as large a share or more. A small shift whose initial- and final-state parts nearly cancel can be off by a larger one. A member with unlike atoms of an element gives the sort that its note names. Unless the quantity names an element, that atom can be of another element from one member to the next, as the one that binds comes first. Outside metals each face has its own zero, its vacuum level, so a change of binding energy between faces includes that of their potentials, and spectra wouldn't show it as it stands. Members can differ in their site and coverage, and their own records have the known errors."], "members": [{"member": "bare CoSi₂(111), ending in a Si–Co–Si trilayer", "note": "3d5/2 of I in SiI4, bonded to Si, and to Si and Co of the surface; counted from free SiI4's I bonded to Si; its sort is unchecked against measurements", "r²SCAN": -1.47, "RPBE": -1.56, "PBEsol": -1.5}, {"member": "bare NiSi(010), in the setting Pnma, whose b is the shortest axis", "note": "3d5/2 of I in SiI4, bonded to Si, and to Ni of the surface; counted from free SiI4's I bonded to Si; its own record has a doubt; its sort is unchecked against measurements", "r²SCAN": -2.2, "RPBE": -2.24, "PBEsol": -2.13}, {"member": "bare NiAl(110)", "note": "3d5/2 of I in SiI4, bonded to Si, and to Ni of the surface; counted from free SiI4's I bonded to Si; its sort is unchecked against measurements", "r²SCAN": -1.49, "RPBE": -1.63, "PBEsol": -1.52}, {"member": "bare RuAl(110)", "note": "3d5/2 of I in SiI4, bonded to Si, and to 2 Ru and Al of the surface; counted from free SiI4's I bonded to Si; its sort is unchecked against measurements", "r²SCAN": -1.92, "RPBE": -1.94, "PBEsol": -1.8}], "agreement": {"margin": 0.1, "all methods": {"on_each_member's_sign": {"agree": 4, "disagree": 0}, "on_each_pair's_order": {"agree": 5, "disagree": 0, "too_close_to_tell": 1}}, "RPBE against r²SCAN": {"on_each_member's_sign": {"agree": 4, "disagree": 0}, "on_each_pair's_order": {"agree": 5, "disagree": 0, "too_close_to_tell": 1}, "mean_difference": -0.0725, "mean_absolute_difference_as_percent_of_the_mean_size": 4.1, "mean_absolute_difference_in_changes_between_members_as_percent_of_their_mean_size": 15.6}, "PBEsol against r²SCAN": {"on_each_member's_sign": {"agree": 4, "disagree": 0}, "on_each_pair's_order": {"agree": 5, "disagree": 0, "too_close_to_tell": 1}, "mean_difference": 0.0325, "mean_absolute_difference_as_percent_of_the_mean_size": 3.5, "mean_absolute_difference_in_changes_between_members_as_percent_of_their_mean_size": 21.0}}}, {"quantity": "shift from the substrate's own line, of a surface atom that the species has changed, in eV", "methods_and_checks": ["Plane-wave PAW DFT in VASP 6.6.1, as the difference of total energies with and without a core hole, corrected on a surface for the hole's periodic images. Each functional takes the same structure, which r²SCAN+rVV10 in our DFT code relaxed, mostly from a learned potential's proposal. Each element's binding energies are tied to one measured line, so the functionals' agreement on their size shows little, and it's their changes between members that test them. The runs have a frozen core, and on our test molecules r²SCAN's 2p shifts of Al, Si, P and S were on average 6 to 7% larger than all-electron PySCF's, by up to 0.6 eV, and some metals' were off by as large a share or more. A small shift whose initial- and final-state parts nearly cancel can be off by a larger one. A member with unlike atoms of an element gives the sort that its note names. Unless the quantity names an element, that atom can be of another element from one member to the next, as the one that binds comes first. Outside metals each face has its own zero, its vacuum level, so a change of binding energy between faces includes that of their potentials, and spectra wouldn't show it as it stands. Members can differ in their site and coverage, and their own records have the known errors."], "members": [{"member": "bare CoSi₂(111), ending in a Si–Co–Si trilayer", "note": "2p3/2 of surface Co bonded to 7 Si, and to I of the species; its sort is unchecked against measurements", "r²SCAN": -0.27, "RPBE": -0.27, "PBEsol": -0.25}, {"member": "bare NiSi(010), in the setting Pnma, whose b is the shortest axis", "note": "2p3/2 of surface Ni bonded to 4 Si, and to I of the species; its own record has a doubt; its sort is unchecked against measurements", "r²SCAN": -0.75, "RPBE": -0.72, "PBEsol": -0.71}, {"member": "bare NiAl(110)", "note": "2p3/2 of surface Ni bonded to 6 Al and 4 Ni, and to I of the species; its sort is unchecked against measurements", "r²SCAN": -0.25, "RPBE": -0.27, "PBEsol": -0.26}, {"member": "bare RuAl(110)", "note": "3d5/2 of surface Ru bonded to 6 Al and 4 Ru, and to I of the species; its sort is unchecked against measurements", "r²SCAN": -0.03, "RPBE": -0.03, "PBEsol": -0.01}], "agreement": {"margin": 0.1, "all methods": {"on_each_member's_sign": {"agree": 3, "disagree": 0, "too_close_to_tell": 1}, "on_each_pair's_order": {"agree": 5, "disagree": 0, "too_close_to_tell": 1}}, "RPBE against r²SCAN": {"on_each_member's_sign": {"agree": 3, "disagree": 0, "too_close_to_tell": 1}, "on_each_pair's_order": {"agree": 5, "disagree": 0, "too_close_to_tell": 1}, "mean_difference": 0.0025, "mean_absolute_difference_as_percent_of_the_mean_size": 3.8, "mean_absolute_difference_in_changes_between_members_as_percent_of_their_mean_size": 6.9}, "PBEsol against r²SCAN": {"on_each_member's_sign": {"agree": 3, "disagree": 0, "too_close_to_tell": 1}, "on_each_pair's_order": {"agree": 5, "disagree": 0, "too_close_to_tell": 1}, "mean_difference": 0.0175, "mean_absolute_difference_as_percent_of_the_mean_size": 6.9, "mean_absolute_difference_in_changes_between_members_as_percent_of_their_mean_size": 6.9}}}]}